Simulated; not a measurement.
{"formula": "PdGe2", "space_group": "Fm-3m", "property": "surface energy and work function", "of": {"face": "(1 1 0)", "termination": "half a plane of PdGe2, with PdGe2 at 2.13 Å beneath it as cut"}, "method": {"name": "r²SCAN on a slab", "program": "dft", "known_error": "In our r²SCAN tests, work functions were 0.2 eV too low on average and up to 0.7 (37 faces of 16 crystals), and five elements' mean surface energies within 21% of measurement; compounds' are untested."}, "notes": ["The surface stress is rough: in our test on one face of a metal, it went from 0.8 to 1.9 N/m with the mesh and the thickness.", "The cut leaves half of one plane on each side, and a face that ends in a whole plane can have very different values.", "The cut breaks 15.6 Pd–Ge (2.60 Å) bonds per nm², for the two new faces together.", "The slab is bare and stoichiometric. A learned potential (PET-OMat) chose its cut and starting positions, from which r²SCAN relaxed it. A reconstruction may have been missed, and no other thickness was tried."], "caution": "The crystal's structure or ground state is in some doubt; see the notes after the results.", "structure": {"cell": {"a": 6.012}, "sites": [["Pd", "4a", 0, 0, 0], ["Ge", "8c", 0.25, 0.25, 0.25]], "relaxed_in": "r²SCAN", "starting_structure": "a guess, made by putting other elements into a known structure and scaling its cell", "slab": {"atoms": 42, "thickness_A": 14.9, "surface_cell": {"a": 4.25, "b": 12.02, "gamma": 90.0}}}, "values": {"surface_energy_J_per_m2": 0.75, "work_function_eV": 4.62, "tensile_surface_stress_averaged_over_directions_N_per_m": 1.5, "outer_atoms_move_out_from_slab_middle_A": {"Pd": -0.39, "Ge": -0.23}}, "ground_state": {"method": "r²SCAN", "program": "dft", "energy_above_hull_meV_per_atom": 150, "magnetic_order": "none"}, "notes_on_the_results": {"notes": ["Another cut of this face gives 0.77 J/m².", "The remaining notes are on the crystal's structure and ground state.", "Another structure of this formula, one built by analogy with a form of PtGe₂, in space group Pnnm, lies 45 meV per atom below the crystal."]}, "run_times": {"this_property": ["The learned potential PET-OMat, first guess at the structure, which DFT may not use (3 atoms): 8 s on 4 vCPUs (Intel Xeon).", "The learned potential PET-OMat, screening and relaxations of candidate slabs, 3 runs (at most 112 atoms): from 37 s (1 face) to 2.1 min (7 faces) on 16 vCPUs, summing to 3.4 min.", "r²SCAN relaxation in a fixed cell, 5 runs (cell with vacuum): from 11 s (15 atoms, 81 k-points, 6 steps) to 67 s (42 atoms, 27 k-points, 6 steps) on 16 vCPUs (AMD EPYC), summing to 3.1 min.", "r²SCAN single point, 4 runs: from 22 s (3 atoms, 3,211 k-points) to 46 s (3 atoms, 3,627 k-points) on 4 vCPUs (AMD EPYC), summing to 2.2 min.", "r²SCAN single point, 5 runs: from 22 s to 58 s (both of those: 30 atoms, 81 k-points, cell with vacuum) on 16 vCPUs, summing to 3.4 min.", "Together these used 2.8 vCPU-hours.", "These runs were for 5 cuts of its faces together."]}}